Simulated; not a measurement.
{"formula": "K3Cu2RhCl9", "space_group": "P-3m1", "property": "relaxed structure and formation energy", "method": {"name": "r²SCAN", "program": "dft", "known_error": "On oxides and halides in our tests, it missed measured formation enthalpies by 0.07 eV per atom and volumes by 1% on average. Its competing phases and elements may have used any of our builds. Put on one zero, their energies agreed within 0.13 meV per atom in nine of ten, but about one magnetic run in fifty ended in another state."}, "notes": ["A learned potential took the relaxation's first steps, and DFT finished it. No distortion of lower symmetry was looked for, except any that an order of spins or orbitals brings, so the crystal may be unstable against one.", "The hull is built from a list of measured and predicted phases of these elements, in the same method. Most of those were relaxed by a learned potential and then loosely by DFT, which in a few left the potential's cell as it was.", "In our tests the cohesive energies of 22 transition metals missed by 0.4 eV per atom on average, and a compound carries its elements' errors in proportion.", "The states at the Fermi level are averaged over about 0.1 eV.", "A label such as K1 counts that element's sites, in the structure's order.", "The formation energy is relative to bcc K, fcc Cu, fcc Rh and Cl₂ molecules.", "Our list of phases has no other structure of this formula, so none was compared.", "r²SCAN binds monovalent Cu in halides too weakly against divalent Cu and the metal, by 0.3 to 0.5 eV for each Cu atom in our tests against measurement. So it makes the real CuCl, CuBr and CuI unstable, and halides with less Cu too stable.", "Without a U, r²SCAN can turn an insulating oxide or halide with moments into a metal.", "r²SCAN can give a metal moments that are too large, or that the real one lacks, and can choose the wrong order."], "caution": "Some of these results are doubtful; see the notes after them.", "values": {"formation_energy_eV_per_atom": -1.364, "energy_above_hull_meV_per_atom": 26, "cohesive_energy_eV_per_atom": 3.19, "band_gap_eV": 0.0, "states_at_fermi_level_per_eV_per_atom": 0.1, "unenhanced_sommerfeld_coefficient_mJ_per_K2_per_mol_of_atoms": 0.23, "density_g_per_cm3": 3.25, "volume_Å3_per_atom": 22.68, "magnetic_order": "ferromagnetic", "kind_of_order_is_decided_in_this_method": true, "net_moment_μB_per_formula_unit": 1.0, "dimensions_of_bonding": 3, "is_polar": false, "nearest_neighbours_Å": {"Cu–Cl": 2.36, "Rh–Cl": 2.38, "K–Cl": 3.42}, "neighbours": {"K1": "12 Cl (6 at 3.42 and 6 at 3.43 Å) [KCl₁₂ cuboctahedron]", "K2": "12 Cl at 3.42 Å [KCl₁₂ cuboctahedron]", "Cu": "6 Cl (3 at 2.36 and 3 at 2.53 Å) [CuCl₆ octahedron]", "Rh": "6 Cl at 2.38 Å [RhCl₆ octahedron]", "Cl1": "2 Cu at 2.36 Å (180° apart) and 4 K at 3.42 Å", "Cl2": "1 Rh at 2.38 Å, 1 Cu at 2.53 Å (Rh–Cl–Cu 178°) and 4 K (3 at 3.42 and 1 at 3.43 Å)"}, "lowest_mixture_of_other_formulas": [{"formula": "K3RhCl6", "space_group": "P2_1/c", "share_of_atoms": 0.667, "formation_energy_eV_per_atom": -1.729, "structure_is_from": "the Materials Project"}, {"formula": "Cu3Cl4", "space_group": "I-42m", "share_of_atoms": 0.233, "formation_energy_eV_per_atom": -0.693, "structure_is_from": "OQMD"}, {"formula": "CuCl2", "space_group": "C2/m", "share_of_atoms": 0.1, "formation_energy_eV_per_atom": -0.755, "structure_is_from": "the Materials Project"}], "energy_above_that_mixture_meV_per_atom": 26}, "structure": {"cell": {"a": 6.844, "c": 8.385}, "sites": [["K", "1a", 0, 0, 0], ["K", "2d", "1/3", "2/3", 0.3325], ["Cu", "2d", "1/3", "2/3", 0.8462], ["Rh", "1b", 0, 0, 0.5], ["Cl", "3e", 0.5, 0, 0], ["Cl", "6i", 0.1638, 0.8362, 0.6632]], "relaxed_in": "r²SCAN", "before_relaxation": {"source": "a calculated one from the Alexandria database", "space_group": "P-3m1", "cell": {"a": 6.921, "c": 8.469}, "sites": [["K", "1a", 0, 0, 0], ["K", "2d", "1/3", "2/3", 0.3338], ["Cu", "2d", "1/3", "2/3", 0.8475], ["Rh", "1b", 0, 0, 0.5], ["Cl", "3e", 0.5, 0, 0], ["Cl", "6i", 0.1638, 0.8362, 0.6625]]}}, "notes_on_the_results": {"notes": ["Through its 6 Cl, Cu shares corners with 3 Cu (Cu–Cl–Cu 180°) and 3 Rh. Through its 6 Cl, Rh shares corners with 6 Cu. That count leaves out K.", "The Cu ions lie on a symmetry axis and, by a rough count from the net moment, may have their d level partly filled, and no run started from a Jahn–Teller distortion that alternates from ion to ion. So r²SCAN could have missed a gap that needs such a distortion, or an order of the orbitals or charges.", "It has no gap, as the valence and conduction bands overlap, by at least 0.49 eV."]}, "run_times": {"relaxation_and_ground_state": ["The learned potential PET-MAD, first guess at the structure, which DFT may not use (15 atoms): 14 s on 4 vCPUs (AMD EPYC).", "r²SCAN single point, 4 runs (15 atoms): from 10 s (72 k-points, light settings) to 17 s (72 k-points, spin-polarised, light settings) on 4 vCPUs (Intel Xeon), summing to 58 s.", "r²SCAN single point, 10 runs (spin-polarised): from 12 s (15 atoms, 192 k-points, light settings) to 1.9 min (60 atoms, 48 k-points, light settings) on 16 vCPUs (Intel Xeon), summing to 5.8 min.", "r²SCAN relaxation (15 atoms, 144 k-points, spin-polarised, 4 steps): 25 s on 16 vCPUs (Intel Xeon).", "r²SCAN single point (15 atoms, 72 k-points, spin-polarised, light settings): 1.8 min on 4 vCPUs (Intel Xeon).", "r²SCAN single point with band energies, 4 runs (15 atoms, 288 k-points, spin-polarised): from 16 s (bands at 11 k-points) to 38 s (bands at 104 k-points) on 16 vCPUs (Intel Xeon), summing to 1.7 min.", "Together these used 2.3 vCPU-hours."]}}